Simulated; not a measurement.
{"formula": "SrZnO2", "space_group": "P3_121", "property": "phonon spectrum", "method": {"name": "harmonic phonons by finite displacements in r²SCAN", "program": "The DFT code for the forces and phonopy 4.13 for the interpolation, with our own scripts for the force constants and sums", "known_error": "In our tests of r²SCAN on insulators without moments, the highest optical frequency at Γ, without any longitudinal shift, was typically 1.3% from the measured one (91 crystals) and the entropy at 298 K 1.2% (62), with nine in ten within about 6 and 4%, but one soft polar mode was 30% too low."}, "notes": ["The force constants are from frozen waves at 4 distinct wavevectors, on a superlattice that is at least 11 Å across.", "The LO–TO splitting is from Born charges and ε∞ found by perturbation theory with r²SCAN.", "The optical frequencies at Γ are without the shift of the longitudinal modes.", "The sums over the modes are given whether or not the crystal survives to each temperature, and leave out anharmonicity and thermal expansion.", "An instability between the calculated wavevectors could be missed, as could a weak one to a uniform strain.", "The Debye temperature is that of a Debye spectrum with the same mean frequency, and can lie far from the usual one, which rests on the sound waves.", "The dispersion's lines are in the reciprocal axes of the conventional cell, and run from Γ up to the wave that doubles the primitive cell. A point with * is interpolated, which is least sure for the lowest branches, and can make a real mode imaginary. At ζ = 0 the longitudinal modes have their shift for that direction.", "The remaining notes are on the crystal's structure and ground state.", "The gap in r²SCAN is typically 20 to 30% too narrow, by our tests."], "structure": {"cell": {"a": 5.681, "c": 6.517}, "sites": [["Sr", "3a", 0.3485, 0, "1/3"], ["Zn", "3b", 0.4061, 0, "5/6"], ["O", "6c", 0.0986, 0.6866, 0.9464]], "relaxed_in": "r²SCAN", "starting_structure": "a calculated one from the Alexandria database"}, "values": {"has_imaginary_modes": false, "highest_frequency_cm-1": 646, "optical_frequencies_at_gamma_cm-1": [47, 47, 127, 127, 134, 136, 140, 151, 151, 156, 197, 197, 212, 212, 231, 248, 248, 251, 273, 299, 299, 302, 315, 315, 322, 355, 355, 530, 530, 532, 577, 642, 642], "highest_longitudinal_frequency_at_gamma_cm-1": 645, "frequencies_at_zone_boundary_cm-1": {"M": [40, 51, 62, 68, 77, 80, 93, 102, 118, 136, 150, 154, 164, 179, 184, 211, 229, 240, 247, 247, 259, 273, 292, 301, 302, 322, 329, 361, 364, 405, 528, 551, 566, 621, 626, 642], "L": [47, 63, 65, 71, 91, 97, 102, 122, 124, 130, 142, 146, 180, 187, 188, 200, 213, 234, 251, 256, 262, 290, 294, 294, 308, 317, 324, 345, 377, 398, 528, 551, 568, 607, 625, 646], "A": [60, 60, 71, 71, 100, 100, 126, 126, 143, 143, 150, 150, 173, 173, 202, 202, 218, 218, 251, 265, 265, 295, 295, 296, 312, 316, 318, 318, 398, 398, 529, 531, 531, 630, 630, 645]}, "dispersion_cm-1": {"(ζ, 0, 0)": {"ζ = 0": [0, 0, 0, 47, 59, 127, 128, 134, 136, 140, 151, 153, 156, 197, 208, 212, 214, 231, 248, 248, 251, 273, 299, 302, 315, 315, 322, 353, 355, 394, 530, 532, 577, 608, 642, 645], "ζ = 1/4*": [39, 41, 54, 55, 86, 98, 102, 116, 122, 140, 145, 147, 163, 182, 205, 213, 222, 235, 246, 248, 256, 273, 294, 299, 311, 322, 327, 352, 362, 400, 529, 540, 573, 613, 636, 644], "ζ = 1/2": [40, 51, 62, 68, 77, 80, 93, 102, 118, 136, 150, 154, 164, 179, 184, 211, 229, 240, 247, 247, 259, 273, 292, 301, 302, 322, 329, 361, 364, 405, 528, 551, 566, 621, 626, 642]}, "(ζ, ζ, 0)": {"ζ = 0": [0, 0, 0, 47, 59, 127, 128, 134, 136, 140, 151, 153, 156, 197, 208, 212, 214, 231, 248, 248, 251, 273, 299, 302, 315, 315, 322, 353, 355, 394, 530, 532, 577, 608, 642, 645], "ζ = 1/3*": [47, 54, 54, 62, 62, 76, 100, 100, 114, 132, 141, 141, 179, 191, 191, 223, 223, 227, 247, 247, 259, 283, 283, 307, 308, 320, 320, 367, 367, 399, 536, 553, 553, 625, 625, 642], "ζ = 1/2": [40, 51, 62, 68, 77, 80, 93, 102, 118, 136, 150, 154, 164, 179, 184, 211, 229, 240, 247, 247, 259, 273, 292, 301, 302, 322, 329, 361, 364, 405, 528, 551, 566, 621, 626, 642]}, "(0, 0, ζ)": {"ζ = 0": [0, 0, 0, 47, 47, 127, 127, 136, 139, 140, 151, 151, 164, 197, 197, 212, 212, 231, 248, 248, 273, 290, 299, 299, 315, 315, 322, 355, 355, 409, 530, 530, 532, 622, 642, 642], "ζ = 1/4*": [32, 36, 56, 64, 76, 109, 126, 129, 137, 151, 154, 158, 161, 184, 200, 210, 211, 228, 247, 256, 271, 292, 297, 299, 314, 316, 321, 328, 381, 407, 529, 530, 532, 624, 637, 644], "ζ = 1/2": [60, 60, 71, 71, 100, 100, 126, 126, 143, 143, 150, 150, 173, 173, 202, 202, 218, 218, 251, 265, 265, 295, 295, 296, 312, 316, 318, 318, 398, 398, 529, 531, 531, 630, 630, 645]}}, "density_of_states": {"bin_width_cm-1": 40, "percent_of_modes": [1, 11, 10, 12, 7, 9, 10, 12, 6, 5, 1, 0, 0, 6, 2, 5, 3]}, "mean_frequency_cm-1": 267, "mean_frequency_by_element_cm-1": {"Sr": 131, "Zn": 194, "O": 371}, "debye_temperature_of_the_mean_frequency_K": 512, "widest_gap_cm-1": 119, "branch_groups": [{"branches": 30, "range_cm-1": [0, 409], "kinetic_energy_percent": {"O": 42, "Sr": 30, "Zn": 29}}, {"branches": 3, "range_cm-1": [528, 577], "kinetic_energy_percent": {"O": 91}}, {"branches": 3, "range_cm-1": [588, 646], "kinetic_energy_percent": {"O": 94}}], "zero_point_energy_meV_per_atom": 49.7, "vibrational_free_energy_meV_per_atom": {"50 K": 49, "100 K": 46, "200 K": 32, "298 K": 9, "600 K": -102, "1000 K": -305}, "vibrational_entropy_J_per_K_mol_atoms": {"50 K": 2.9, "100 K": 8.4, "200 K": 18.7, "298 K": 26.6, "600 K": 42.5, "1000 K": 54.8}, "isochoric_heat_capacity_J_per_K_mol_atoms": {"50 K": 5.2, "100 K": 11.3, "200 K": 18.2, "298 K": 21.1, "600 K": 23.8, "1000 K": 24.5}, "isochoric_specific_heat_at_298_K_J_per_g_K": 0.457, "mean_on_site_force_constant_N_per_m": {"Sr": 117, "Zn": 196, "O": 155}, "rms_displacement_along_one_axis_at_298_K_Å": {"Sr": 0.111, "Zn": 0.094, "O": 0.115}, "rms_displacement_along_one_axis_at_0_K_Å": {"Sr": 0.045, "Zn": 0.043, "O": 0.063}, "rms_displacement_by_axis_at_298_K_Å": {"Sr": {"c": 0.118, "perpendicular to c": 0.108}, "Zn": {"c": 0.094, "perpendicular to c": 0.094}, "O": {"c": 0.119, "perpendicular to c": 0.113}}}, "ground_state": {"method": "r²SCAN", "program": "dft", "energy_above_hull_meV_per_atom": 27, "magnetic_order": "none"}, "notes_on_the_results": {"notes": ["The zone's boundary is listed only where a wave doubles the cell. The softest mode there has 78% of its kinetic energy on Sr and 19% on O.", "The remaining notes are on the crystal's structure and ground state.", "The crystal lies 27 meV per atom above another structure of this formula, a measured one (COD 1540012) in space group Pnma."]}, "run_times": {"this_property": ["r²SCAN single point, 15 runs (12 atoms, 144 k-points): 19 to 33 s each on 4 vCPUs (AMD EPYC), summing to 7.3 min.", "r²SCAN single point, 44 runs (24 atoms, 72 k-points): 13 to 33 s each on 16 vCPUs (AMD EPYC), summing to 13 min.", "r²SCAN DFPT permittivity and Born charges with their ground state (12 atoms, 100 k-points, further k-points of its own for the field's response): 10 s on 16 vCPUs (AMD EPYC).", "phonopy, phonon spectrum and thermal properties from given force constants (12 atoms): 8 s on 4 vCPUs (Intel Xeon).", "phonopy, phonon density of states from given force constants (12 atoms): 4 s on 4 vCPUs (Intel Xeon).", "phonopy, phonon dispersion from given force constants (12 atoms): 1 s on 4 vCPUs (Intel Xeon).", "Together these used 4.1 vCPU-hours."]}}